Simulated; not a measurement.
{"formula": "Sr2ZnS3", "space_group": "Pnma", "property": "point defect", "of": {"defect": "S vacancy", "site": ["S", "4c", 0.3737, 0.25, 0.5719]}, "method": {"name": "r²SCAN supercell at one k-point, searched from several starting structures in PBEsol, corrected for its size, and set against HSE06's band edges", "program": "VASP 6.6.1, with our DFT code for the band edges and the permittivity, and pydefect 0.10.1 for the correction", "known_error": "Seven anion vacancies' levels were 0.6 eV from measured ones on average; formation energies were 0.5 eV off for Schottky and Frenkel pairs, nearly all in halides, and a like calculation of neutral oxygen vacancies was 0.8 eV off."}, "notes": ["The remaining notes are on the crystal's structure and ground state.", "The gap in r²SCAN is typically 20 to 30% too narrow, by our tests."], "caution": "Some of these results are doubtful; see the notes after them.", "values": {"host_band_gap_eV": 3.38, "stable_charges": [2, 1, 0], "further_charges_may_be_stable": true, "transition_levels": [{"charges": "+2/+1", "above_valence_band_eV": 1.76, "below_conduction_band_eV": 1.62}, {"charges": "+1/0", "above_valence_band_eV": 1.86, "below_conduction_band_eV": 1.52}], "formation_energy_with_fermi_level_at_valence_band_top_eV": {"+2": -1.93, "+1": -0.16, "0": 1.7}, "formation_energy_with_fermi_level_in_mid_gap_eV": 1.45, "growth_for_these_energies": {"favours_the_defect": "most", "chemical_potentials_from_elements_at_0_K_eV": {"S": -1.96}, "in_equilibrium_with": ["the phases into which the crystal would decompose, in its place", "elemental Zn", "solid ZnS from the Materials Project"]}, "opposite_growth": {"chemical_potentials_from_elements_at_0_K_eV": {"S": 0.0}, "in_equilibrium_with": ["the phases into which the crystal would decompose, in its place", "elemental S"], "adds_to_formation_energy_eV": 1.96}, "unpaired_electrons": {"+2": 0, "+1": 1, "0": 0}, "capture_of_a_carrier": {"charge_before": 1, "captures": "hole", "zero_phonon_line_eV": 1.76, "relaxation_energy_eV": 1.14, "mean_phonon_energy_meV": 21, "huang_rhys_factor": 53.7, "classical_barrier_to_nonradiative_capture_eV": 0.09, "emission_peak_if_radiative_eV": 0.62, "emission_width_at_300_K_eV": 0.59}}, "structure": {"cell": {"a": 8.481, "b": 4.072, "c": 16.438}, "sites": [["Sr", "4c", 0.0804, 0.25, 0.2149], ["Sr", "4c", 0.2424, 0.25, 0.9579], ["Zn", "4c", 0.128, 0.25, 0.6338], ["S", "4c", 0.0061, 0.25, 0.4006], ["S", "4c", 0.1812, 0.25, 0.7737], ["S", "4c", 0.3737, 0.25, 0.5719]], "relaxed_in": "r²SCAN", "starting_structure": "a calculated one from the Materials Project"}, "ground_state": {"method": "r²SCAN", "program": "our DFT code", "energy_above_hull_meV_per_atom": 36, "magnetic_order": "none"}, "notes_on_the_results": {"notes": ["Charges from +2 to 0 were calculated, in a supercell of 96 atoms whose images lie 11.8 Å apart. There, at one mean-value k-point, away from Γ, VASP relaxed seven defect structures with PBEsol, and then, with r²SCAN, the best at each charge that the defect held. A relaxation stops, often at its first step in the second functional, once it is predicted to gain under 4 meV more in the first or 8 meV in the second, and that gain is counted. One that runs out of steps may have up to 50 meV left. The size correction (after Kumagai and Oba) uses a static permittivity of 11.5 to 12.2 by axis. Of three sites it is on the one that is lowest at a charge of +2, by 0.06 and 0.26 eV in PBEsol. Its other charges were started only there, and on another site its levels may differ.", "Aligned by the mean electrostatic potential, HSE06's valence-band top lies 0.43 eV below r²SCAN's, and its conduction-band bottom 0.16 eV above r²SCAN's, whose gap is 2.79 eV with the supercell's settings. Unless it is said below, a deep level stays put while those edges move, so its depth changes by that edge's shift.", "At a charge of +2, its nearest Zn (at first 2.32 Å away) moves about 0.6 Å outwards. At a charge of +1, with one unpaired electron and 38% of the atoms' spin on one Zn, its nearest Zn (at first 2.32 Å away) moves about 0.15 Å inwards. At a charge of 0, its nearest Zn (at first 2.32 Å away) moves about 0.65 Å inwards.", "These energies put the crystal 36 meV per atom above its competing phases of other formulas, so it is taken as level with them, which narrows the chemical potentials' range or fixes them.", "At a charge of +1 the defect can capture a hole from the valence-band top, which frees 1.76 eV. The atoms then move, by 6.5 amu^½ Å in mass-weighted distance, and give 1.14 eV to phonons, so the emission peaks at 0.62 eV. Of that relaxation, 0.17 eV is the correction for the cell's size, mostly for the ions' polarisation beyond it. The motion and its forces are only those within the cell. By the forces that set off that motion, the phonons' mean energy is 21 meV, and so the Huang–Rhys factor is 54. That makes the band 0.37 eV wide at half its height in the cold, and 0.59 eV at 300 K. The two states' parabolas cross 0.09 eV up, which is the classical barrier to capture without light. Any error in HSE06's gap passes into these energies. Stiff modes rule the phonons' mean energy, so the Huang–Rhys factor is a lower bound. In our tests in GaN, this method's emission peaks were 0.15 to 0.9 eV too low.", "No run was made at a negative charge, since the search stops where PBEsol shows no level of the defect's own for more electrons, so such a state isn't ruled out.", "With the Fermi level at the conduction-band bottom, Zn on S's site and a distant vacancy of Zn together cost 1.4 eV less, so there this vacancy may turn into such a pair.", "With the Fermi level less than 0.96 eV above the valence-band top its energy is below zero, so it would form until it had pushed the Fermi level back.", "The charge +1 is stable by only 0.05 eV, which is within this method's error, so it may not be stable at all. HSE06 often makes so wide a gap too narrow, by a few tenths of an eV or, in the widest, by over 2 eV, so levels may lie further from one edge or both than is given, and one just inside the true gap may be missed. The edges' error also passes into the formation energies of charged states, and of those with a shallow or localised carrier."]}, "run_times": {"this_property": ["Our DFT code, r²SCAN single point (24 atoms, 16 k-points): 11 s on 4 vCPUs (AMD EPYC 9R45).", "Our DFT code, HSE06 single point (24 atoms, 24 k-points): 1.8 min on 32 vCPUs (AMD EPYC).", "Our DFT code, r²SCAN single point with band energies (24 atoms, 32 k-points, bands at 4 k-points): 33 s on 4 vCPUs (AMD EPYC).", "Our DFT code, r²SCAN DFPT Γ-point phonons, permittivity and Born charges with their ground state (24 atoms, 30 k-points, further k-points of its own for the field's response): 2.3 min on 16 vCPUs (AMD EPYC).", "pydefect, finite-size charge corrections, 10 runs: 2 to 4 s each on 4 vCPUs, summing to 26 s.", "Its runs, timed or not, include those on the perfect crystal, and any on an element, but not those behind its hull of competing phases."]}}